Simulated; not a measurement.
{"material": "amorphous Zn₇₃Sn₂₂In₅ oxide", "nominal_atomic_percent": {"In": 2.23, "O": 55.46, "Sn": 9.8, "Zn": 32.52}, "how_its_cells_were_made": "The learned potential PET-MAD-S 1.6 cooled 6 melts of about 101 atoms (starting temperature 3300 to 3500 K) at 75 to 230 K/ps, with its pressure corrected to DFT's, to 45% of their starting temperature, and then to 300 K in a few ps. VASP, in r²SCAN+rVV10 without spin, then relaxed each glass's atoms and volume at 0 K. Springs kept the hot anions from pairing. So fast a quench leaves more disorder than a real glass has, and the composition may really crystallise or unmix.", "cell": "Number 4 of 6. One cell's values scatter about the glass's.", "atoms_in_the_cell": {"In": 2, "O": 56, "Sn": 10, "Zn": 33}, "structure": {"method": "A learned potential's quench, last relaxed in r²SCAN+rVV10 by our DFT code.", "cubic_cell_side_angstrom": 10.749, "positions_angstrom": {"In": [[6.15, 9.4, 7.04], [10.67, 0.78, 5.14]], "O": [[7.97, 5.9, 1.74], [1.21, 10.02, 0.7], [8.62, 4.21, 7.15], [1.99, 6.31, 0.8], [4.6, 2.6, 1.84], [0.16, 4.14, 1.12], [10.13, 7.79, 0.49], [10.38, 9.58, 5.81], [10.27, 1.59, 10.64], [4.54, 1.17, 4.85], [4.43, 8.99, 5.26], [5.15, 0.32, 10.65], [2.01, 10.25, 7.59], [1.92, 0.48, 4.63], [10.73, 6.48, 3.56], [3.17, 4.04, 10.19], [2.71, 1.29, 9.72], [5.12, 7.69, 7.77], [3.35, 6.46, 4.29], [5.21, 5.78, 9.88], [5.56, 8.75, 2.6], [10.26, 6.89, 7.03], [1.94, 8.44, 2.89], [6.76, 7.84, 0.2], [3.17, 3.63, 4.09], [7.13, 9.44, 8.88], [8.19, 4.22, 9.87], [1.74, 1.63, 2.17], [7.51, 7.75, 6.24], [10.27, 0.02, 3.09], [3.54, 8.72, 10.48], [3.26, 5.5, 7.26], [1.35, 7.62, 8.92], [5.75, 5.87, 5.13], [3.6, 10.54, 2.64], [3.38, 2.87, 7.29], [6.29, 3.68, 3.82], [8.28, 2.64, 1.82], [0.16, 1.64, 7.29], [5.48, 2.84, 9.22], [4.98, 5.79, 1.99], [8.24, 8.28, 3.44], [6.89, 0.61, 3.15], [7.19, 10.35, 5.54], [6.17, 4.8, 7.54], [8.25, 10.21, 0.62], [8.04, 1.39, 8.88], [6.7, 2.46, 6.44], [8.4, 5.27, 4.55], [10.02, 9.59, 8.87], [1.89, 7.67, 6.28], [8.24, 6.81, 9.1], [0.46, 4.75, 8.76], [9.3, 2.31, 5.0], [0.78, 4.67, 5.98], [4.64, 0.02, 7.54]], "Sn": [[1.47, 10.37, 2.69], [1.32, 6.05, 7.51], [4.36, 4.39, 8.57], [7.31, 3.13, 8.42], [7.04, 4.3, 5.67], [4.61, 4.96, 3.7], [3.44, 1.75, 3.28], [1.48, 8.14, 0.13], [0.53, 8.88, 7.45], [8.57, 8.61, 10.04]], "Zn": [[9.43, 5.46, 8.59], [1.97, 1.53, 7.97], [1.35, 1.3, 0.28], [8.65, 9.06, 5.31], [4.89, 1.74, 6.69], [2.55, 3.9, 5.89], [9.39, 3.3, 0.31], [4.25, 2.13, 10.69], [6.42, 2.22, 2.22], [9.4, 7.25, 2.22], [9.38, 0.86, 1.56], [8.18, 4.3, 2.8], [7.46, 9.7, 2.32], [3.82, 5.58, 0.52], [6.88, 0.3, 9.96], [1.52, 7.32, 4.41], [6.41, 7.13, 1.96], [5.17, 7.82, 9.73], [3.84, 8.28, 3.46], [1.32, 4.42, 10.43], [7.2, 5.79, 10.58], [5.55, 10.32, 4.21], [9.87, 0.81, 8.86], [7.19, 7.02, 4.49], [4.57, 9.77, 1.15], [0.75, 5.53, 2.15], [4.02, 7.19, 6.19], [10.02, 5.94, 5.33], [3.67, 10.36, 9.2], [7.64, 1.35, 4.88], [10.2, 3.27, 6.53], [3.19, 10.33, 6.0], [6.85, 6.7, 7.73]]}}, "density": {"method": "The volume that VASP's r²SCAN+rVV10 gave after the learned potential's quench.", "known_error": "It was 4% from the measured density (root mean square) in 45 oxide glasses and dense films.", "g_per_cm3": 5.98}, "thermal_conductivity": {"method": "Calculated by the harmonic theory of Allen and Feldman, in r²SCAN+rVV10 without spin, by our plane-wave PAW DFT code. That relaxed the cell's atoms again at its volume, to 0.003 eV/Å, and found its force constants by perturbation theory, at 500 eV and Γ. They were interpolated to 4×4×4 wavevectors, with the long-ranged forces of the Born charges. A mode's diffusivity sums its couplings to the others by the heat flux, and we gave that sum's delta function a Gaussian's standard deviation of 0.94 meV, which is four spacings of the lower half of the modes. The modes have Bose–Einstein statistics, and the structure is frozen at every temperature. Anharmonicity, the long free paths of sound waves, any electrons' heat and a film's interfaces are left out.", "known_error": "It usually reads low, and it failed its check on films. For about 55 bulk oxide glasses at room temperature, it gave a median 0.8 of the measured value, and 0.65 to 1.1 for eight in ten. About a quarter of those were measured as diffusivities, which we multiplied by our own heat capacities. For 19 oxide and nitride films the median was 0.8 too, but that range was 0.5 to 1.6, and it predicted the changes between one laboratory's films no better than assuming none. In–Zn and In–Ga–Zn oxides read 0.45 to 0.75, and no oxide of Hf or Zr could be checked. Other temperatures are nearly unchecked, and the cold values can be much lower still, as Si₃N₄'s was at 100 K.", "at_300_k_w_per_m_k": 0.76, "along_x_y_and_z_at_300_k_w_per_m_k": [0.773, 0.748, 0.76], "by_temperature_w_per_m_k": {"100 K": 0.437, "150 K": 0.57, "200 K": 0.659, "250 K": 0.719, "300 K": 0.76, "400 K": 0.81, "500 K": 0.836, "600 K": 0.851}}, "dielectric_response": {"method": "Perturbation theory in r²SCAN+rVV10 by our DFT code, on a shifted 2×2×2 mesh, with the ions' part from the harmonic modes at Γ. One soft mode can dominate that part in a cell.", "known_error": "These weren't themselves checked against measurements. In 356 oxide cells both constants were a median 2% above those of a method in VASP, whose static constant erred by about 25% against measured oxides. That one was 1.6 to 1.8 times too high for five of nine films with much La or Zr, and only 0.4 to 0.6 of the four highest measured constants, those of Nb₂O₅, SrTa₂O₆, LaLuO₃ and a bismuth borate.", "electronic_dielectric_constant": 4.31, "static_dielectric_constant": 13.3, "mean_born_charges_e": {"In": 3.11, "O": -2.07, "Sn": 3.93, "Zn": 2.13}}, "notes_on_the_results": {"remarks": ["3 of the 6 melts showed Bragg peaks at first, and ended amorphous only when cooled again, faster."]}, "run_times": ["r²SCAN+rVV10 relaxation, perturbation theory with a field and Allen–Feldman sums in our DFT code (101 atoms): 735 s on 16 vCPUs (AMD EPYC)."]}